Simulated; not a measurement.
{"formula": "Mg2NiF6", "space_group": "P4_2/mnm", "property": "effective masses", "method": {"name": "r²SCAN+U without spin–orbit coupling or phonons, as the bare bands' conductivity masses, averaged over each edge's carriers at 300 K", "program": "The DFT code and BoltzTraP2 26.3.1"}, "notes": ["A carrier's mass is the harmonic mean over directions.", "The distance to the next band is the least at one k-point, among the states within 0.1 eV of the edge.", "The masses are averaged over magnetic domains.", "The moments are held in their order, which a real crystal may have lost at 300 K. Another order, even of nearly the same energy, can halve or double a heavy mass.", "Values are capped at 50 mₑ. A heavier mass is only rough, and the interpolation's noise can make it far too light.", "These masses can depend strongly on the U, and with the same U two codes differed by a quarter in one of our tests. Real carriers in such a crystal may hop as small polarons, which are left out.", "The remaining notes are on the crystal's structure and ground state.", "In our tests on five chlorides and bromides, the gap in r²SCAN with a U was up to 1.5 eV too narrow. We have tested no fluoride, whose gap may be several eV too narrow.", "r²SCAN+U can choose the wrong magnetic order, or give one to a crystal that really has none."], "caution": "Some of these results are doubtful; see the notes after them.", "values": {"electron_mass_mₑ": "over 50", "electron_masses_by_direction_mₑ": {"in the ab plane": "over 50", "along c": "over 50"}, "electron_density_of_states_mass_mₑ": 47, "effective_density_of_conduction_states_at_300_K_per_cm3": 8e+21, "distance_to_the_next_conduction_band_of_its_spin_eV": 0.0, "hole_mass_mₑ": "over 50", "hole_masses_by_direction_mₑ": {"in the ab plane": "over 50", "along c": "over 50"}, "hole_density_of_states_mass_mₑ": 33, "effective_density_of_valence_states_at_300_K_per_cm3": 4.8e+21, "distance_to_the_next_valence_band_of_its_spin_eV": 0.0}, "structure": {"cell": {"a": 4.638, "c": 9.166}, "sites": [["Mg", "4e", 0, 0, 0.3331], ["Ni", "2a", 0, 0, 0], ["F", "4f", 0.3051, 0.3051, 0], ["F", "8j", 0.3019, 0.3019, 0.3315]], "relaxed_in": "r²SCAN+U (U = 2.4 eV on Ni)", "starting_structure": "a calculated one from the Alexandria database"}, "ground_state": {"method": "r²SCAN+U", "program": "dft", "energy_above_hull_meV_per_atom": 2, "magnetic_order": "antiferromagnetic"}, "notes_on_the_results": {"notes": ["Electrons: 2200 mₑ in the ab plane and 160 along c, with a harmonic mean of 420. Their density-of-states mass, with all bands and valleys, is 46.8 mₑ. Two bands of one spin meet at the edge, to within 5 meV.", "Holes: 74 mₑ in the ab plane and 86 along c, with a harmonic mean of 78. Their density-of-states mass, with all bands and valleys, is 33.0 mₑ. At the edge's own wavevector, the next band of its spin lies 0.04 eV lower. Among the states within 0.1 eV of the edge, that vertical distance falls to zero.", "The magnetic cell is twice as large as the crystal's primitive cell. That folds the bands, so the next band can be the same one, brought from another wavevector."], "on_the_method": {"known_error": "We have no test on magnets or on bands as narrow as its electrons' and holes', whose masses depend strongly on the functional and the U, and whose real carriers often hop as small polarons."}}, "run_times": {"this_property": ["r²SCAN+U single point with band energies, 7 runs (36 atoms, 96 k-points, spin-polarised): from 32 s (bands at 2 k-points) to 2.5 min (bands at 160 k-points) on 16 vCPUs (AMD EPYC), summing to 11 min.", "BoltzTraP2, band interpolation and Boltzmann transport (36 atoms, 28 bands, 44 irreducible k-points): 6 s on 4 vCPUs (AMD EPYC).", "Together these used 2.9 vCPU-hours."]}}